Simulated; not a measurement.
{"formula": "InAl3N4", "space_group": "Cm", "property": "point defect", "of": {"defect": "N on Al's site", "site": ["Al", "2a", 0.4968, 0, 0.5036]}, "method": {"name": "r²SCAN supercell at one k-point, searched from several starting structures in PBEsol, corrected for its size, and set against HSE06's band edges", "program": "VASP 6.6.1, with our DFT code for the band edges and the permittivity, and pydefect 0.10.1 for the correction", "known_error": "This sort of defect wasn't checked systematically, but donors' levels deeper than 0.1 eV were 0.4 eV from measured ones on average, and anion vacancies' 0.6 eV; formation energies were 0.5 eV off for Schottky and Frenkel pairs, nearly all in halides, and a like calculation of neutral oxygen vacancies was 0.8 eV off."}, "notes": ["The remaining notes are on the crystal's structure and ground state.", "The gap in r²SCAN is typically 20 to 30% too narrow, by our tests."], "caution": "Some of these results are doubtful; see the notes after them.", "structure": {"cell": {"a": 11.774, "b": 3.202, "c": 5.575, "beta": 117.84}, "sites": [["In", "2a", 0, 0, 0], ["Al", "2a", 0.2443, 0, 0.5813], ["Al", "2a", 0.4968, 0, 0.5036], ["Al", "2a", 0.7546, 0, 0.0932], ["N", "2a", 0.2037, 0, 0.2049], ["N", "2a", 0.4232, 0, 0.734], ["N", "2a", 0.6861, 0, 0.6944], ["N", "2a", 0.9375, 0, 0.2983]], "relaxed_in": "r²SCAN", "starting_structure": "an ordered model of a disordered alloy, made by putting other elements into a structure from the Materials Project or the Crystallography Open Database and relaxing it with the learned potential PET-OMat"}, "values": {"host_band_gap_eV": 3.5, "stable_charges": [2, 1, 0, -1], "further_charges_may_be_stable": true, "transition_levels": [{"charges": "+2/+1", "above_valence_band_eV": 0.73, "below_conduction_band_eV": 2.77}, {"charges": "+1/0", "above_valence_band_eV": 1.74, "below_conduction_band_eV": 1.77}, {"charges": "0/-1", "above_valence_band_eV": 2.15, "below_conduction_band_eV": 1.35}], "formation_energy_with_fermi_level_at_valence_band_top_eV": {"+2": 3.91, "+1": 4.64, "0": 6.38, "-1": 8.52, "-2": 12.23}, "formation_energy_with_fermi_level_in_mid_gap_eV": 6.38, "growth_for_these_energies": {"chemical_potentials_from_elements_at_0_K_eV": {"N": -0.2, "Al": -3.06}, "in_equilibrium_with": ["the phases into which the crystal would decompose, in its place", "elemental In", "solid AlN from the Materials Project"]}, "unpaired_electrons": {"+2": 0, "+1": 1, "0": 0, "-1": 1}, "capture_of_a_carrier": {"charge_before": 1, "captures": "electron", "zero_phonon_line_eV": 1.77, "relaxation_energy_eV": 0.71, "mean_phonon_energy_meV": 60, "huang_rhys_factor": 11.8, "classical_barrier_to_nonradiative_capture_eV": 0.4, "emission_peak_if_radiative_eV": 1.06, "emission_width_at_300_K_eV": 0.54}}, "ground_state": {"method": "r²SCAN", "program": "our DFT code", "energy_above_hull_meV_per_atom": 85, "magnetic_order": "none"}, "repeats": [{"of": "the study of a defect", "report": ["With r²SCAN, our DFT code recomputed the charge states that are stable or nearly so, on VASP's structures, with its own PAW files and elemental energies. The conditions of growth, the permittivity and HSE06's shift of the band edges weren't recomputed. Our DFT code's orbitals weren't examined, so VASP's runs decide which states count, and which of them move with a band edge. VASP's values are in brackets. Counting from the valence-band top, it has (+2/+1) at 0.78 eV (0.73 eV); (+1/0) at 1.75 eV (1.73 eV); (0/−1) at 2.16 eV (2.15 eV). The defect's formation energy in mid-gap is 6.32 eV (6.38 eV), and its emission peaks at 1.04 eV (1.06 eV). The band is 0.53 eV wide (0.54 eV) at 300 K, but that keeps the phonons' energy from VASP's forces. The light is that of the transition that was picked from VASP's levels, and its relaxation is 0.70 eV (0.71 eV)."], "run_times": {"this_calculation": ["Our DFT code, r²SCAN single point, 7 runs (72 atoms, 1 k-point): from 13 s to 24 s (spin-polarised, charged cell) on 4 vCPUs (AMD EPYC), summing to 1.9 min.", "pydefect, finite-size charge corrections, 5 runs: 2 s each on 4 vCPUs (Intel Xeon), summing to 10 s.", "Our DFT code, r²SCAN single point with band energies (8 atoms, 225 k-points, bands at 26 k-points): 8 s on 4 vCPUs (AMD EPYC).", "Together these used 9.0 vCPU-minutes."]}}], "notes_on_the_results": {"notes": ["Charges from +2 to −2 were calculated, in a supercell of 72 atoms whose images lie 9.6 Å apart. There, at one mean-value k-point, away from Γ, VASP relaxed 21 defect structures with PBEsol, and then, with r²SCAN, the best at each charge that the defect held. A relaxation stops, often at its first step in the second functional, once it is predicted to gain under 4 meV more in the first or 8 meV in the second, and that gain is counted. One that runs out of steps may have up to 50 meV left. The size correction (after Kumagai and Oba) uses a static permittivity of 8.7 to 9.7 by axis. Of three sites it is on the one that is lowest at a charge of +2, by 0.46 and 0.54 eV in PBEsol. Its other charges were started only there, and on another site its levels may differ.", "Aligned by the mean electrostatic potential, HSE06's valence-band top lies 0.62 eV below r²SCAN's, and its conduction-band bottom 0.11 eV above r²SCAN's, whose gap is 2.77 eV with the supercell's settings. Unless it is said below, a deep level stays put while those edges move, so its depth changes by that edge's shift.", "At a charge of +2, it has 3 N at 1.37 to 1.40 Å, where Al had 4 N at 1.85 to 1.97 Å, and lies 0.6 Å off the site. At a charge of +1, with one unpaired electron and 55% of the atoms' spin on one N, it has 3 N at 1.41 to 1.47 Å, where Al had 4 N at 1.85 to 1.97 Å, and lies 0.5 Å off the site. At a charge of 0, it has 3 N at 1.46 to 1.57 Å, where Al had 4 N at 1.85 to 1.97 Å, and lies 0.3 Å off the site. At a charge of −1, with one unpaired electron and 70% of the atoms' spin on one N, it has 2 N at 1.44 to 1.48 Å, where Al had 4 N at 1.85 to 1.97 Å, and lies 0.5 Å off the site.", "At a charge of −2 it or the atoms near it can rearrange, but the best such structure that was found misses being stable by 0.21 eV where it comes nearest: it has 2 N at 1.29 to 1.50 Å, where Al had 4 N at 1.85 to 1.97 Å, and lies 0.5 Å off the site, and 2 N atoms have moved 0.7 to 0.8 Å off their sites.", "By these energies the crystal can't form from N₂ at 1000 K and 1 bar (−1.03 eV for N), so, of the growths that its competing phases allow, the one that needs the least of that gas is taken, whether or not it is the best. These energies put the crystal 85 meV per atom above its competing phases of other formulas, so it is taken as level with them, which narrows the chemical potentials' range or fixes them.", "At a charge of +1 the defect can capture an electron from the conduction-band bottom, which frees 1.77 eV. The atoms then move, by 1.4 amu^½ Å in mass-weighted distance, and give 0.71 eV to phonons, so the emission peaks at 1.06 eV. Of that relaxation, 0.19 eV is the correction for the cell's size, mostly for the ions' polarisation beyond it. The motion and its forces are only those within the cell. By the forces that set off that motion, the phonons' mean energy is 60 meV, and so the Huang–Rhys factor is 12. That makes the band 0.49 eV wide at half its height in the cold, and 0.54 eV at 300 K. The two states' parabolas cross 0.40 eV up, which is the classical barrier to capture without light. Any error in HSE06's gap passes into these energies. Stiff modes rule the phonons' mean energy, so the Huang–Rhys factor is a lower bound. In our tests in GaN, this method's emission peaks were 0.15 to 0.9 eV too low.", "A separate search, for the crystal's doping limits, found this defect lower, with a formation energy at the valence-band top of 3.72 eV at a charge of +3, 11.75 eV at −2, 14.47 eV at −3 and 18.57 eV at −4, though perhaps on another site. So a stable charge or a level may be missing or wrong here.", "No growth is in equilibrium with so unstable a crystal. Its own atoms' chemical potentials are on average 0.08 eV higher than those that are used, and one element's may be several times that, which would shift the formation energies, but not the levels.", "Only the nearest neighbours are listed, so longer bonds may be left out. HSE06 often makes so wide a gap too narrow, by a few tenths of an eV or, in the widest, by over 2 eV, so levels may lie further from one edge or both than is given, and one just inside the true gap may be missed. The edges' error also passes into the formation energies of charged states, and of those with a shallow or localised carrier."]}, "run_times": {"this_property": ["Our DFT code, r²SCAN single point (8 atoms, 96 k-points): 5 s on 4 vCPUs (AMD EPYC).", "Our DFT code, HSE06 single point with band energies (8 atoms, 108 k-points, bands at 1 k-point): 18 s on 16 vCPUs (AMD EPYC).", "Our DFT code, r²SCAN single point with band energies (8 atoms, 225 k-points, bands at 4 k-points): 6 s on 4 vCPUs (AMD EPYC).", "Our DFT code, r²SCAN DFPT Γ-point phonons, permittivity and Born charges with their ground state (8 atoms, 160 k-points, further k-points of its own for the field's response): 17 s on 16 vCPUs (AMD EPYC).", "pydefect, finite-size charge corrections, 21 runs: 2 s each on 4 vCPUs (Intel Xeon), summing to 42 s.", "Its runs, timed or not, include those on the perfect crystal, and any on an element, but not those behind its hull of competing phases."]}}